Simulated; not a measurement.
{"formula": "La2MgNiO6", "space_group": "R-3", "property": "refractive index and optical absorption", "method": {"name": "r²SCAN+U by independent particles, moved to HSE06's gap, without excitons, local fields, phonons or spin–orbit coupling", "program": "dft"}, "notes": ["r²SCAN+U misplaces the f levels of La, so the transitions from or to them are unreliable.", "The onsets share the error of HSE06's gap. In our tests on eight compounds of Cr, Fe, Co or Ni without moments, HSE06's gap was always wider than the measured one, by 0.5 to 2.3 eV, about as much as it lay above plain r²SCAN's.", "Coordinates of k are in the reciprocal axes of the conventional cell.", "The remaining notes are on the crystal's structure and ground state.", "In a compound of low-spin Fe, Co or Ni without moments, the gap in r²SCAN+U can be too wide as well as too narrow."], "caution": "Some of these results are doubtful; see the notes after them.", "structure": {"cell": {"a": 5.476, "c": 13.177}, "sites": [["La", "6c", 0, 0, 0.2508], ["Mg", "3a", 0, 0, 0], ["Ni", "3b", 0, 0, 0.5], ["O", "18f", 0.0152, 0.4569, 0.2475]], "relaxed_in": "r²SCAN+U (U = 2.4 eV on Ni)", "starting_structure": "a calculated one from the Materials Project"}, "values": {"refractive_index_at_long_wavelengths": 2.36, "electronic_permittivity": 5.57, "refractive_index_at_589_nm": 2.52, "refractive_index_at_589_nm_by_polarisation": {"across c": 2.53, "along c": 2.49}, "birefringence_at_long_wavelengths": 0.031, "birefringence_at_589_nm": 0.038, "abbe_number": 9.7, "onset_of_direct_absorption_at_1_per_μm_eV": 3.01, "onset_above_band_gap_eV": 0.34, "onset_of_direct_absorption_at_10_per_μm_eV": 3.37, "direct_absorption_at_589_nm_per_μm": 0, "efficiency_of_an_ideal_solar_cell_0.5_μm_thick_by_direct_absorption_percent": 4.0}, "ground_state": {"method": "r²SCAN+U", "program": "dft", "energy_above_hull_meV_per_atom": 0, "magnetic_order": "none"}, "notes_on_the_results": {"notes": ["The shift to HSE06's gap, of 1.14 eV, is probably set by d or f levels. It would then be false for the other transitions, and this spectrum far from the real one.", "Every transition is moved up by 1.14 eV, which makes the least direct gap 2.93 eV, as in HSE06. The band gap in HSE06 is 2.67 eV, and without phonons nothing is absorbed between the two.", "The transition across r²SCAN+U's least direct gap, at the zone-boundary point k = (0, 0.5, 1), is forbidden or nearly so: its Kane energy 2|p|²/m is under 0.01 eV. The first transition at that point whose mean Kane energy is 1 eV or more lies 2.53 eV higher.", "The polarisations' onsets lie close together: their spread, from where one reaches 1 per μm to where all do, is 0.03 eV.", "Up to 10 eV, the mean ε₂, smoothed, has peaks of 10 at 3.8 eV and 5.2 at 7.3 eV.", "Sunlight (AM1.5G) offers 4.3 mA/cm² above the band gap of 2.67 eV, of which a film 500 nm thick on a mirror, with no reflection at its front, absorbs 1.8 by direct transitions. With only the radiative loss of a perfect absorber with that gap, a film's efficiency would be 4.0%.", "If this gap lies between the filled and the empty d levels of Ni, HSE06 may overstate it, since in pyrite it sets such levels over 1 eV farther apart than GW does (Zhang and Jiang, 2021, Front. Chem. 9, 747972). The onsets would then be too high, and the index too low."], "on_the_method": {"known_error": "In our test on pyrite, in which so large a shift was set by d levels, this method put the edge of absorption over 1 eV too high."}}, "run_times": {"this_property": ["HSE06 single point with band energies (10 atoms, 98 k-points, bands at 2 k-points): 17 s on 16 vCPUs (AMD EPYC).", "r²SCAN+U single point with independent-particle optics, 2 runs (10 atoms, 7×7×7 k-mesh): 23 s (1 k-point for the optics, 44 empty bands) and 5.4 min (56 empty bands) on 4 vCPUs (AMD EPYC).", "Together these used 28 vCPU-minutes."]}}